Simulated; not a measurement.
{"material": "amorphous Sc₀.₈Si₀.₂O₀.₉₇N₀.₄₂ on GaN", "family": "amorphous insulators on GaN and silicon carbide", "design": {"channel": "GaN", "host": "Sc", "guest": "Si", "share": 0.2, "nitrogen": 0.3}, "what": "one cell of amorphous Sc₀.₈Si₀.₂O₀.₉₇N₀.₄₂", "formula": "Sc37N19O45Si9", "method": "Quenched from the melt with the learned potential PET-MAD, which also gave the vibrations, and relaxed with its cell in r²SCAN (our DFT code). The gap with vibrations is from one snapshot, so its difference from the gap at rest is noisy. A gap is at Γ. It passes over one filled level for every 20 anions, and up to as many empty ones that are spread over fewer than ten atoms. The optical permittivity is from r²SCAN in VASP.", "check_against_measurements": {"summary": "Barriers for holes were compared with 18 photoemission values from three groups, mostly of simple oxides on GaN. A change of insulator within one group's values was 0.63 eV off, against 1.03 eV for predicting no change, but among the metal oxides alone it was hardly better than predicting no change. Barriers for electrons failed the same check (1.6 eV off, no better than no change), and oxynitrides, the interface's own dipole and the other properties are unchecked.", "properties": {"barrier for holes": {"bar": "missed, with an error in a change of 0.63 eV, where 0.5 was allowed and predicting no change gives 1.03", "least_change_taken_as_resolved": "0.65 eV"}}, "failed": {"barrier for electrons": "an error in a change of 1.63 eV, against a bar of 0.50 and 1.60 for predicting no change"}}, "known_limit": "Against 12 measured cases on GaN and SiC, ten of this method's conduction edges were within about 0.8 eV, as often high as low. MgO's was about 3 eV too low, and that of an oxide of Al and Ti 1.5 eV too high. So a change in the barrier for electrons between insulators was no better than predicting none.", "caveats": ["By our own rule, a cell is partly crystallised if its cations' strongest Bragg peak is over half a perfect crystal's. Glassy ones have 0.15 to 0.4 of it, and some lie between.", "The hybrid's gaps of these glasses can miss those of real films by about 2 eV either way. Silica's is 9.9 eV against a measured 8.9 (Afanas'ev and Stesmans, 2000), and MgO's barriers on GaN are 2.3 eV for holes and 0.1 for electrons, against a measured 1.2 and 2.8 (Supardan and colleagues, 2019)."], "quench_ps": 13.8, "partly_crystallised": false, "gap_ev": {"r2scan": 3.421, "hse06": 4.331, "dielectric_dependent_pbe0": 4.974, "dielectric_dependent_pbe0_with_vibrations": 4.917}, "cations": {"Sc": {"anions_around": 5.514, "median_bond_angstrom": 2.129}, "Si": {"anions_around": 4.0, "median_bond_angstrom": 1.664}}, "largest_force_left_ev_angstrom": 0.024, "structure_from_learned_potential": {"lattice_angstrom": [[11.338, 0.0, 0.0], [0.0, 11.338, 0.0], [0.0, 0.0, 11.338]], "sites_fractional": [["Sc", 0.818, 0.7346, 0.0754], ["O", 0.1209, 0.9442, 0.5927], ["O", 0.1399, 0.3484, 0.1217], ["Sc", 0.8645, 0.1905, 0.4544], ["O", 0.1482, 0.3117, 0.7657], ["Sc", 0.8926, 0.9447, 0.2566], ["O", 0.8348, 0.2796, 0.6299], ["O", 0.7596, 0.6677, 0.7308], ["Si", 0.8601, 0.3536, 0.9151], ["O", 0.2292, 0.4702, 0.6052], ["O", 0.563, 0.5594, 0.4469], ["O", 0.5679, 0.8571, 0.7947], ["O", 0.4107, 0.2898, 0.8077], ["Sc", 0.242, 0.6416, 0.6383], ["N", 0.0384, 0.2882, 0.4928], ["Sc", 0.4395, 0.119, 0.8436], ["Si", 0.6583, 0.4623, 0.997], ["Sc", 0.3142, 0.6738, 0.2781], ["Si", 0.489, 0.3301, 0.1664], ["O", 0.7555, 0.7593, 0.2357], ["Sc", 0.9838, 0.1877, 0.1716], ["O", 0.7028, 0.4625, 0.6053], ["O", 0.0201, 0.5368, 0.3544], ["Sc", 0.6405, 0.6622, 0.8528], ["O", 0.8205, 0.6969, 0.5014], ["Sc", 0.2936, 0.0066, 0.6382], ["N", 0.7497, 0.3452, 0.0174], ["Sc", 0.7886, 0.1236, 0.7358], ["O", 0.2364, 0.4787, 0.9422], ["Sc", 0.7608, 0.8937, 0.5115], ["N", 0.3605, 0.3404, 0.0976], ["N", 0.2263, 0.5738, 0.1488], ["Si", 0.6479, 0.9237, 0.901], ["Sc", 0.1011, 0.4706, 0.8236], ["Sc", 0.652, 0.6451, 0.5722], ["N", 0.9364, 0.8753, 0.0864], ["Sc", 0.0703, 0.469, 0.508], ["Sc", 0.5747, 0.5541, 0.2764], ["O", 0.2279, 0.8236, 0.272], ["O", 0.3393, 0.8266, 0.6906], ["N", 0.7699, 0.0047, 0.8708], ["O", 0.3184, 0.9205, 0.4744], ["Sc", 0.9266, 0.008, 0.9698], ["N", 0.5615, 0.0275, 0.966], ["N", 0.5097, 0.973, 0.213], ["Sc", 0.0177, 0.2579, 0.667], ["Sc", 0.5617, 0.132, 0.5757], ["O", 0.9266, 0.3475, 0.2085], ["O", 0.0874, 0.6822, 0.5623], ["O", 0.5769, 0.4452, 0.1175], ["Sc", 0.3011, 0.3137, 0.6721], ["Sc", 0.1936, 0.9808, 0.9488], ["O", 0.6321, 0.2015, 0.7888], ["Sc", 0.6219, 0.115, 0.3021], ["O", 0.9606, 0.0896, 0.6598], ["N", 0.2602, 0.1555, 0.3023], ["Sc", 0.4342, 0.7835, 0.5259], ["N", 0.9744, 0.1005, 0.329], ["N", 0.4905, 0.3095, 0.577], ["N", 0.4996, 0.6678, 0.6767], ["N", 0.9933, 0.8156, 0.335], ["Sc", 0.1263, 0.145, 0.4271], ["Sc", 0.247, 0.1973, 0.1279], ["O", 0.8868, 0.2176, 0.8719], ["Si", 0.449, 0.7726, 0.769], ["O", 0.7265, 0.5877, 0.0027], ["Si", 0.4916, 0.0588, 0.0938], ["O", 0.1661, 0.6395, 0.7998], ["Sc", 0.8854, 0.6615, 0.3344], ["Sc", 0.7036, 0.16, 0.9866], ["N", 0.7243, 0.2576, 0.3709], ["Si", 0.8249, 0.4208, 0.6681], ["O", 0.6831, 0.8034, 0.9716], ["O", 0.0464, 0.9551, 0.8286], ["O", 0.7835, 0.4136, 0.8057], ["Sc", 0.384, 0.2536, 0.4159], ["O", 0.7479, 0.5169, 0.2894], ["Sc", 0.0781, 0.7805, 0.1601], ["Sc", 0.6103, 0.3859, 0.4619], ["O", 0.8382, 0.1105, 0.1016], ["Sc", 0.9202, 0.6824, 0.6445], ["N", 0.5597, 0.1968, 0.1319], ["Sc", 0.0359, 0.4864, 0.1871], ["O", 0.277, 0.0497, 0.8136], ["O", 0.4138, 0.7214, 0.8977], ["N", 0.4921, 0.3722, 0.3107], ["O", 0.4607, 0.0484, 0.6834], ["Sc", 0.758, 0.3589, 0.2209], ["O", 0.5746, 0.4837, 0.8821], ["O", 0.2595, 0.1764, 0.5629], ["Sc", 0.3613, 0.0004, 0.3235], ["O", 0.2974, 0.6844, 0.4596], ["O", 0.7323, 0.0628, 0.5742], ["O", 0.9743, 0.433, 0.9417], ["N", 0.4849, 0.1098, 0.4157], ["Si", 0.0119, 0.9574, 0.6877], ["O", 0.1888, 0.8163, 0.0131], ["N", 0.9591, 0.484, 0.6587], ["Sc", 0.2571, 0.6647, 0.9541], ["O", 0.7369, 0.9731, 0.3465], ["O", 0.098, 0.0974, 0.0507], ["Sc", 0.1426, 0.8154, 0.4427], ["O", 0.4848, 0.7043, 0.2531], ["O", 0.9572, 0.6395, 0.1477], ["N", 0.6048, 0.815, 0.4793], ["Sc", 0.6072, 0.838, 0.2931], ["O", 0.3522, 0.0737, 0.0457], ["Si", 0.2515, 0.4393, 0.0805], ["Sc", 0.5628, 0.3587, 0.7469], ["O", 0.9086, 0.8654, 0.6496]]}, "structure_after_r2scan": {"lattice_angstrom": [[11.327, -0.231, -0.133], [-0.231, 11.372, -0.003], [-0.133, -0.003, 11.302]], "sites_fractional": [["Sc", 0.8085, 0.7309, 0.0811], ["O", 0.1185, 0.9547, 0.5889], ["O", 0.1356, 0.3415, 0.1235], ["Sc", 0.8653, 0.1901, 0.4563], ["O", 0.1509, 0.3098, 0.7709], ["Sc", 0.8975, 0.9568, 0.2573], ["O", 0.83, 0.2801, 0.6261], ["O", 0.7606, 0.6707, 0.7334], ["Si", 0.86, 0.3572, 0.9122], ["O", 0.2263, 0.4774, 0.6208], ["O", 0.5648, 0.5608, 0.4427], ["O", 0.5663, 0.86, 0.7954], ["O", 0.4183, 0.286, 0.8004], ["Sc", 0.2392, 0.6504, 0.6463], ["N", 0.0438, 0.2918, 0.4988], ["Sc", 0.4523, 0.1169, 0.8321], ["Si", 0.6592, 0.4611, 0.9921], ["Sc", 0.3059, 0.6707, 0.285], ["Si", 0.49, 0.3302, 0.1639], ["O", 0.7278, 0.7227, 0.2363], ["Sc", 0.9894, 0.2001, 0.1707], ["O", 0.7097, 0.4688, 0.6003], ["O", 0.0212, 0.5421, 0.3567], ["Sc", 0.6391, 0.6626, 0.8491], ["O", 0.8194, 0.6963, 0.5026], ["Sc", 0.2968, 0.0069, 0.6346], ["N", 0.7491, 0.3461, 0.0122], ["Sc", 0.789, 0.1201, 0.735], ["O", 0.2377, 0.4807, 0.9454], ["Sc", 0.7665, 0.8923, 0.5047], ["N", 0.3581, 0.3398, 0.0978], ["N", 0.2209, 0.5659, 0.1538], ["Si", 0.6459, 0.9231, 0.9056], ["Sc", 0.1051, 0.4727, 0.8214], ["Sc", 0.6497, 0.6475, 0.5711], ["N", 0.9282, 0.8768, 0.0903], ["Sc", 0.0727, 0.4723, 0.5113], ["Sc", 0.5835, 0.5623, 0.273], ["O", 0.2218, 0.8204, 0.275], ["O", 0.3375, 0.8239, 0.6893], ["N", 0.7689, 0.0057, 0.8743], ["O", 0.317, 0.9184, 0.474], ["Sc", 0.9301, 0.0088, 0.9726], ["N", 0.5605, 0.0261, 0.9673], ["N", 0.5076, 0.9695, 0.2113], ["Sc", 0.0146, 0.2638, 0.6724], ["Sc", 0.5704, 0.1326, 0.5688], ["O", 0.9237, 0.3519, 0.2072], ["O", 0.0847, 0.6884, 0.567], ["O", 0.5808, 0.4467, 0.1136], ["Sc", 0.2988, 0.3175, 0.6751], ["Sc", 0.197, 0.9808, 0.9478], ["O", 0.6342, 0.196, 0.7837], ["Sc", 0.6219, 0.1078, 0.2999], ["O", 0.9602, 0.0937, 0.66], ["N", 0.2583, 0.152, 0.3051], ["Sc", 0.4342, 0.7845, 0.5261], ["N", 0.9761, 0.1098, 0.3298], ["N", 0.5041, 0.307, 0.5698], ["N", 0.4989, 0.6708, 0.6777], ["N", 0.9852, 0.8202, 0.3381], ["Sc", 0.1282, 0.1474, 0.4336], ["Sc", 0.2459, 0.1928, 0.1291], ["O", 0.8871, 0.2233, 0.8684], ["Si", 0.4471, 0.7723, 0.7697], ["O", 0.7318, 0.5864, 0.9965], ["Si", 0.4897, 0.0575, 0.0932], ["O", 0.162, 0.6445, 0.8067], ["Sc", 0.8805, 0.6549, 0.3374], ["Sc", 0.7078, 0.1589, 0.9862], ["N", 0.7252, 0.2508, 0.3703], ["Si", 0.8265, 0.4206, 0.6653], ["O", 0.6776, 0.8027, 0.9759], ["O", 0.047, 0.9595, 0.8274], ["O", 0.7817, 0.4124, 0.8011], ["Sc", 0.3917, 0.2518, 0.4155], ["O", 0.7482, 0.5, 0.3087], ["Sc", 0.07, 0.7869, 0.1626], ["Sc", 0.6233, 0.3902, 0.4519], ["O", 0.8443, 0.114, 0.0994], ["Sc", 0.9196, 0.6855, 0.6477], ["N", 0.5595, 0.198, 0.1303], ["Sc", 0.0366, 0.4914, 0.1878], ["O", 0.288, 0.0413, 0.8126], ["O", 0.4086, 0.7228, 0.8976], ["N", 0.4981, 0.3724, 0.3074], ["O", 0.4662, 0.0452, 0.6733], ["Sc", 0.7542, 0.3528, 0.2201], ["O", 0.5752, 0.4825, 0.876], ["O", 0.2665, 0.1788, 0.5643], ["Sc", 0.357, 0.9975, 0.3196], ["O", 0.2919, 0.6823, 0.4647], ["O", 0.7382, 0.0605, 0.5675], ["O", 0.9763, 0.4385, 0.9399], ["N", 0.4856, 0.1063, 0.4113], ["Si", 0.0125, 0.9638, 0.6856], ["O", 0.1836, 0.8177, 0.017], ["N", 0.9636, 0.4822, 0.6622], ["Sc", 0.2533, 0.6677, 0.9615], ["O", 0.7387, 0.9646, 0.3364], ["O", 0.0976, 0.0948, 0.0496], ["Sc", 0.1391, 0.8169, 0.4449], ["O", 0.4744, 0.701, 0.2587], ["O", 0.9517, 0.6413, 0.1527], ["N", 0.6049, 0.8157, 0.4775], ["Sc", 0.6016, 0.8329, 0.2893], ["O", 0.3476, 0.0682, 0.0548], ["Si", 0.2487, 0.4349, 0.0828], ["Sc", 0.5729, 0.3553, 0.7399], ["O", 0.9087, 0.8679, 0.6474]]}, "run_times": ["r²SCAN and HSE06 on the channel's crystal in our DFT code (4 atoms): 11 s on 16 vCPUs (Intel Xeon).", "melt, quench and vibrations of the glass with PET-MAD, 6 runs (110 atoms): 1,286 to 1,954 s each on 4 vCPUs (AMD EPYC, Intel Xeon).", "r²SCAN relaxation of the glass in our DFT code, 6 runs (110 atoms): 197 to 553 s each on 16 vCPUs (Intel Xeon).", "levels of the glass in our DFT code, once with HSE06 and twice with dielectric-dependent PBE0, 6 runs (110 atoms): 325 to 717 s each on 16 vCPUs (Intel Xeon).", "melt and quench of the insulator on the channel with PET-MAD, 10 runs (295 atoms): 1,172 to 1,788 s each on 16 vCPUs (AMD EPYC).", "r²SCAN relaxation of the stack in our DFT code, 10 runs (385 atoms): 402 to 968 s each on 16 vCPUs (Intel Xeon)."]}